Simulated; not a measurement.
{"formula": "Ta2RhSi2", "space_group": "C2/m", "property": "plasma frequency and Fermi velocity", "method": {"name": "r²SCAN", "program": "The DFT code and BoltzTraP2 26.3.1", "known_error": "In our tests on 28 metals, its plasma frequencies missed the measured ones by 13% in the median and were mostly too high, most of all in the magnets Fe and FeSn, at 1.7 and 2.6 times the measured."}, "notes": ["BoltzTraP2 interpolated the bands from 1130 irreducible k-points. The sums over the Fermi surface are at 300 K, without spin–orbit coupling. The plasma frequency is Drude's, unscreened. All electrons are taken to have one mean free path λ, which isn't calculated. Correlations that make electrons heavier are left out."], "values": {"plasma_frequency_eV": 2.65, "rms_fermi_velocity_1e5_m_per_s": 3.68, "resistivity_times_mean_free_path_1e-16_ohm_m2": 27.7, "lowest_plasma_frequency_eV": 2.46, "highest_plasma_frequency_eV": 2.86, "resistivity_times_mean_free_path_along_best_axis_1e-16_ohm_m2": 24.4, "resistivity_times_mean_free_path_along_worst_axis_1e-16_ohm_m2": 30.4}, "structure": {"cell": {"a": 10.006, "b": 3.733, "c": 9.144, "beta": 119.12}, "sites": [["Ta", "4i", 0.0245, 0, 0.1859], ["Ta", "4i", 0.1917, 0, 0.6], ["Rh", "4i", 0.2887, 0, 0.1396], ["Si", "4i", 0.3666, 0, 0.9337], ["Si", "4i", 0.4733, 0, 0.613]], "relaxed_in": "r²SCAN", "starting_structure": "a calculated one from the Alexandria database"}, "ground_state": {"method": "r²SCAN", "program": "dft", "energy_above_hull_meV_per_atom": 88, "magnetic_order": "none"}, "notes_on_the_results": {"notes": ["The plasma frequency is 2.86 eV at 9° from [101], 2.61 at 3° from [10−1] and 2.46 along b, with a root mean square of 2.65. On their own k-mesh, these sums have 0.30 states per eV and atom at the Fermi level.", "The resistivity times λ is 24.4 × 10⁻¹⁶ Ω m² at 17° from the normal to the ab plane, 29.3 at 17° from a and 30.4 along b, with a harmonic mean of 27.7."]}, "run_times": {"this_property": ["r²SCAN single point with band energies, 5 runs (10 atoms, 384 k-points): from 7 s (bands at 148 k-points) to 43 s (bands at 320 k-points) on 16 vCPUs, summing to 96 s.", "BoltzTraP2, band interpolation and Boltzmann transport, 3 runs (10 atoms, 5 bands): from 3 s (148 irreducible k-points) to 6 s (1,130 irreducible k-points) on 4 vCPUs (AMD EPYC), summing to 12 s.", "Together these used 26 vCPU-minutes."]}}